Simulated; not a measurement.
{"property": "core-level binding energies and their shifts (XPS)", "surface": "bare α-Al₂O₃(0001)", "species": "H2S (hydrogen sulfide), adsorbed whole. Its S is bonded to 1 Al of the surface. It donates 1 hydrogen bond.", "structure_from": "r²SCAN+rVV10 in our DFT code relaxed it, after a search with a learned potential. It's the lowest structure found in which the adsorbate stays whole, but the search also met a lower product of a reaction. In that functional it lies at -1.02 eV from the clean slab and the free adsorbate.", "series": ["Core levels after adsorption of the hydrides of Si, P, S and Cl on bare α-Al₂O₃(0001), changing the element", "Core levels after adsorption of the hydrides of group 16 on bare α-Al₂O₃(0001), changing the element", "Core levels after adsorption of H2S and the thiols, RSH, on bare α-Al₂O₃(0001), changing the group R", "Core levels after adsorption of H2S on bare oxides, changing the oxide", "Core levels after adsorption of H2S on bare Al₂O₃, changing its form and face", "Core levels after adsorption of H2S on α-Al₂O₃(0001), changing how the surface is ended"], "slab": "The slab was cut from the bulk crystal, with 4 Al–O₃–Al layers, of which the lowest is held. Its back is bare and relaxed. Here its cell has 56 Al, 84 O, S and 2 H in all, on 1.37 nm², which makes 0.73 of the added species per nm².", "definition": "A binding energy is the energy that takes one electron out of that atom's core shell, with the other electrons relaxed and the nuclei held, as in the main line of an X-ray photoelectron spectrum (XPS). It counts from the clean face's vacuum level, with the substrate's own lines held where they are on the clean face, as spectra are aligned in practice. A measured spectrum counts from the sample's Fermi level, and so lies several eV lower, so it's the distances between the lines here, the substrate's included, that compare with one. A shift is this line less the other, so that a positive one is a higher binding energy. Its initial-state part is the change in the depth of the shell's Kohn–Sham level without a hole, and its final-state part is the rest, which is negative where the hole is better screened. Satellites, multiplets and vibrations are left out.", "method": "Plane-wave PAW DFT in VASP 6.6.1, in r²SCAN, HSE06 and PBEsol, all on that one structure, with a cutoff of 450 eV, real-space projectors, Gaussian smearing of 0.05 eV, the Γ point, and the Coulomb kernel cut off across the vacuum. The PAW files are Al_GW, O, S_GW and H. Each energy is the difference of two self-consistent total energies, with and without the hole (ΔSCF). The hole is spherical and has no spin, and the rest of the core is frozen. The runs have no spin. The electron leaves the slab. Our own classical correction turns the thin slab, with a hole in every cell, into a thick solid with one hole. It treats the hole as a charge in a layered dielectric (after Komsa and Pasquarello, Phys. Rev. Lett. 110, 095505, 2013), whose permittivity is the slab's own answer to a field in r²SCAN. With a hole the bands' fillings are held, with few or no empty bands, so VASP's warnings of too few bands and of their order are expected. The energy is minimised until a step gains under 3 meV, or for at most 16 steps (twice, if those still gain over 30), in PBEsol from the ground state's orbitals, and then in each other functional from the last one's. That aims at the state which grows out of the ground state, though where the hole pulls an empty level down, electrons can drift into it. Charges are Bader's, from critic2, and count the hole's own. They're only a rough guide to a shift, since a hole makes its atom's basin swell, and the border between two atoms of one element moves easily. So a species' gain of Bader electrons overstates what the hole draws from the slab, most of all where its atom is bonded to the surface. A bond here is a distance within about 0.4 Å of the sum of two covalent radii.", "scale": "The calculation gives only differences, so each functional is made to match one measured line of each element, which no shift depends on: S 2p3/2 at 170.2 eV in H2S gas (as given by Jolly, 1980); Al 2p3/2 at 72.7 eV from the Fermi level in aluminium (as given by Preobrajenski et al., 2021), with HSE06 made to match r²SCAN on AlCl3 gas instead; O 1s at 539.9 eV in H2O gas (as given by Ozaki et al., 2016). ", "known_errors": "Our lab check was on OH, water and small molecules on oxides, half of them on TiO₂. r²SCAN missed 14 measured shifts between two lines of one element in one sample by 0.30 eV on average, or 11% of their mean size (HSE06 by 0.31 eV and PBEsol by 0.29 eV), and by 1.1 at most, and had the right sign in 14 of the 14 of 0.2 eV or more. It missed 4 distances between lines of unlike elements by 0.34 eV on average, or 0.16% (HSE06 by 0.26 eV and PBEsol by 0.53 eV), and by 0.5 at most. That met our own marks. It had no case like this one, with such a species on this sort of substrate, so these values' errors may be larger. The scale of Al is set in a metallic crystal, and carries over to other materials less well. On such scales r²SCAN's binding energies of gases were off from measurements by -0.1 to +0.1 eV for Sn, -1.2 to -0.3 eV for Ti, -1.1 to -0.3 eV for Cr, +0.3 to +0.4 eV for Fe and +0.2 to +0.9 eV for Co (at most 0.3%), and no other element was tested. A distance between such a line and another element's has that error too, and shifts between like compounds should be surer. On the molecules by which we chose the PAW files, r²SCAN's shifts differed on average from those of all-electron PySCF, whose whole core relaxes, by 0.29 eV for S (6%; 6 molecules; 0.05 eV in the final-state part alone), 0.15 eV for Al (6%; 6 molecules; 0.09 eV in the final-state part alone) and 0.03 eV for O (2%; 8 molecules; 0.05 eV in the final-state part alone). In tests on a few insulators and semiconductors, a line moved by 0.03 eV on average and 0.16 at most with the holes twice as far apart, at the same coverage (21 holes, in PBEsol); by 0.03 eV on average and 0.10 at most with a thicker slab (9 holes, in PBEsol); by 0.01 eV on average and 0.08 at most with a finer k-mesh (15 holes, in PBEsol); by 0.03 eV on average and 0.13 at most with a cutoff of 600 eV and exact projectors (9 holes, in r²SCAN). Between our thin slabs of one compound, the distance of the substrate's own lines from each other varies by up to about 0.4 eV (0.7 in SrTiO₃). No shift of a surface species from a free molecule was checked against measurements, and such a one also has the error of the face's vacuum level. The lines are for this coverage, and include the field of the species in the other cells. In three PBEsol tests outside metals, a quarter of the coverage moved a line by 0.14 to 0.37 eV, or 14 to 27% of the species' change to the vacuum level. A line also depends on its structure: bonds 0.02 Å shorter moved one molecule's Hf 4f by 0.22 eV.", "substrate": {"about": "Its own lines are of a hole on one atom near the clean slab's middle, which is only 3 Å under its outermost atoms, moved by their initial-state shifts to the mean of that element's atoms there.", "binding_energy_eV": {"Al 2p3/2": {"r²SCAN": 78.69, "HSE06": 78.57, "PBEsol": 78.47}, "O 1s": {"r²SCAN": 535.34, "HSE06": 535.24, "PBEsol": 535.46}}, "electronic_permittivity_in_the_slab's_middle_in_r²SCAN": 3.2, "change_of_the_vacuum_level_from_the_clean_face's_in_r²SCAN_eV": -0.28}, "lines": [{"line": "S 2p3/2", "atom": "S1", "which_is": "S in H2S, bonded to 2 H, and to Al of the surface", "atoms_like_it_with_itself": 1, "bond_lengths_ang": {"H": [1.35, 1.37], "surface Al": [2.43]}, "hydrogen_bonds": ["donated to O, 2.04 Å from the H"], "height_over_the_clean_face's_outermost_heavy_atom_ang": 2.5, "binding_energy_eV": {"r²SCAN": 170.0, "HSE06": 170.06, "PBEsol": 169.91}, "shifts": [{"from": "free H2S's S bonded to 2 H", "eV": {"r²SCAN": -0.2, "HSE06": -0.14, "PBEsol": -0.29}, "initial-state_part_in_r²SCAN_eV": 1.32, "final-state_part_in_r²SCAN_eV": -1.52}], "in_r²SCAN": {"bader_charge_without_and_with_the_hole_e": [-0.16, -0.14], "species'_gain_of_bader_electrons_with_the_hole": 0.21, "correction_for_the_hole's_images_already_included_eV": 2.47}}, {"line": "Al 2p3/2", "atom": "Al2", "which_is": "surface Al bonded to 3 O, and to S of the species", "atoms_like_it_with_itself": 1, "bond_lengths_ang": {"O": [1.71, 1.71, 1.72], "species S": [2.43]}, "height_over_the_clean_face's_outermost_heavy_atom_ang": 0.3, "binding_energy_eV": {"r²SCAN": 78.59, "HSE06": 78.55, "PBEsol": 78.48}, "shifts": [{"from": "the substrate's own line", "eV": {"r²SCAN": -0.1, "HSE06": -0.03, "PBEsol": 0.0}, "initial-state_part_in_r²SCAN_eV": -0.37, "final-state_part_in_r²SCAN_eV": 0.27}], "in_r²SCAN": {"bader_charge_without_and_with_the_hole_e": [2.45, 2.83], "correction_for_the_hole's_images_already_included_eV": 2.23}}], "agreement_of_the_functionals": {"shifts_whose_sign_they_agree_on": 1, "shifts_whose_sign_they_disagree_on": 0, "other_shifts_within_0.1_eV_of_zero_in_one_or_more": 1, "their_mean_span": "0.13 eV, or 86% of the shifts' mean size"}, "clean_face's_top_atoms'_binding_energies_in_r²SCAN_eV": ["Al bonded to 3 O, 0.0 Å deep: 79.04", "Al bonded to 6 O, 1.0 Å deep: 78.19", "Al bonded to 6 O, 1.3 Å deep: 78.65"], "structure": {"about": "In Å, with z along the outward normal. The atoms with lines are numbered, and the rest of the species and the slab's nearest atoms follow.", "cell_ang": [[12.576, 0.0, 0.0], [-6.288, 10.891, 0.0], [0.0, 0.0, 20.0]], "atoms": ["S1 0.00 0.00 0.00", "Al2 0.95 -0.20 -2.23", "H -1.05 0.36 -0.81", "H 0.36 1.28 0.21", "O 2.50 -0.78 -2.65", "O 0.69 1.44 -2.69", "O -0.32 -1.25 -2.70", "O -1.94 0.77 -2.60", "Al -0.82 1.87 -3.52", "Al 3.62 0.32 -3.51", "Al 0.06 -2.78 -3.53", "O -0.58 0.44 -4.82", "O 1.17 -1.83 -4.82", "O 2.26 0.81 -4.82", "O 1.57 -3.20 -2.64", "O 3.24 1.85 -2.64", "Al 2.73 -2.26 -3.79", "Al -1.72 -0.72 -3.81", "Al 1.85 2.38 -3.80", "Al -3.54 1.36 -2.63", "O -2.91 -1.64 -2.65", "Al 0.95 -0.20 -5.67", "O -1.24 3.39 -2.65"]}, "run_times": ["the ground state of a slab in VASP, in PBEsol and then r²SCAN and then HSE06, with its answer to a field (143 atoms): 1,157 s on 16 vCPUs (AMD EPYC).", "a core hole of a slab in VASP, in PBEsol and then r²SCAN and then HSE06, 2 runs (143 atoms): 740 to 920 s each on 16 vCPUs (AMD EPYC, Intel Xeon)."]}